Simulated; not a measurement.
{"formula": "LiIO4", "space_group": "P2_1/c", "property": "lattice thermal conductivity", "of": {"temperature_K": 600}, "method": {"name": "the phonons' Boltzmann equation with three-phonon, four-phonon and isotope scattering, and wave-like tunnelling between branches, on forces from r²SCAN", "program": "The DFT code, phono3py 4.13 and FourPhonon 1.3, with our own scripts for the force constants", "known_error": "In our tests near 300 K, some in PBEsol, crystals that were too anharmonic for this method or had imaginary modes came out at 0.3 to 4 times the measured value."}, "notes": ["An element's sites are numbered in the order in which the structure lists them.", "Wavevectors q are in the reciprocal axes of the conventional cell.", "The values leave out spin–orbit coupling.", "The remaining notes are on the crystal's structure and ground state.", "The gap in r²SCAN is typically 20 to 30% too narrow, by our tests."], "caution": "Some of these results are doubtful; see the notes after them.", "values": {"conductivity_W_per_m_K": null}, "structure": {"cell": {"a": 5.264, "b": 8.531, "c": 8.355, "beta": 112.83}, "sites": [["Li", "4e", 0.0821, 0.0362, 0.333], ["I", "4e", 0.3523, 0.7048, 0.5702], ["O", "4e", 0.1313, 0.6287, 0.0208], ["O", "4e", 0.2469, 0.5787, 0.3873], ["O", "4e", 0.3032, 0.2339, 0.3724], ["O", "4e", 0.3283, 0.6024, 0.7481]], "relaxed_in": "r²SCAN", "starting_structure": "a measured one from the Crystallography Open Database"}, "ground_state": {"method": "r²SCAN", "program": "dft", "energy_above_hull_meV_per_atom": 151, "magnetic_order": "none"}, "notes_on_the_results": {"notes": ["The conductivity isn't settled, since at 600 K the calculated widths of its phonons are on average 25.3% of their frequencies, counting none as over 100%, and we trust this perturbation theory only up to 8%. Without four-phonon scattering, whose calculated rates are unsure once they are so high, the mean width would be 10.5%. The fitted force constants give no imaginary phonon.", "The solution itself came to 0.83 W/(m K), as a mean over directions. That and the figures below may be far off, and count as no values. In our tests, crystals that were too anharmonic mostly came out at 0.4 to 0.9 times their measured conductivities, but CuI at 4 times. The force constants were fitted to the forces in 70 randomly displaced supercells, with Born charges found by perturbation theory with r²SCAN.", "By direction, the solution came to 0.83 W/(m K) along a, 0.80 along b and 0.88 along c, and its principal values are 0.79, 0.80 and 0.89. The lowest lies 16° from the normal to b and c.", "The heat capacity is 2.62 MJ/(m³ K). In displacements as large as classical thermal motion's, the cubic forces are 25% of the harmonic ones. The strongest bonds set that figure, which says little of a loosely held atom. Over all the modes, most of which carry little heat, the phonons' widths are on average 25.3% of their frequencies, and would be 10.5% without four-phonon scattering. Four-phonon collisions make 48% of the scattering of those that carry the heat.", "Half of the heat is carried by phonons below 37 cm⁻¹, and nine tenths below 264, in a spectrum that reaches 905 and whose widest gap runs from 447 to 812. Half is carried by free paths of over 2.4 nm, in modes that hold 0.59% of the heat capacity. Half is carried by phonons that are faster than 1.7 km/s, and half by those that live longer than 1.2 ps. These medians follow whichever modes still carry the heat, so more scattering can raise them.", "By frequency, in steps of 50 cm⁻¹ from zero, the shares of the heat are 65, 17, 2, 2, 1, 4, 2 and 3%, with 2% above 400. By branch, counted from the lowest at each wavevector, the first 6 carry 20, 28, 17, 4, 2 and 1%, and the other 66 together 28%.", "These are the 8 modes with the largest shares of the heat on this mesh of 225 wavevectors, each with its number of equivalent wavevectors, its frequency, speed and lifetime, and their joint share: branch 2 at q = (0, 1/5, 0), ×2, 17 cm⁻¹, 2.0 km/s, 9.5 ps, 4.3%; branch 2 at q = (1/9, 1/5, 0), ×4, 23 cm⁻¹, 2.0 km/s, 5.4 ps, 3.8%; branch 3 at q = (1/9, 0, 0), ×2, 26 cm⁻¹, 3.2 km/s, 3.2 ps, 3.3%; branch 3 at q = (0, 1/5, 0), ×2, 28 cm⁻¹, 3.1 km/s, 2.9 ps, 3.1%; branch 2 at q = (1/9, 0, 0), ×2, 18 cm⁻¹, 2.2 km/s, 5.9 ps, 3.0%; branch 1 at q = (1/9, 1/5, −1/5), ×4, 25 cm⁻¹, 2.0 km/s, 3.8 ps, 2.8%; branch 1 at q = (0, 0, 1/5), ×2, 16 cm⁻¹, 1.9 km/s, 6.7 ps, 2.7%; branch 2 at q = (0, 1/5, 1/5), ×4, 27 cm⁻¹, 2.0 km/s, 2.9 ps, 2.1%. The modes nearest Γ also stand for the longer waves that the mesh misses, so their shares, and those of the lowest frequencies, depend on the mesh. The four-phonon rates are sampled at random, so the lifetime and share of a mode that is scattered mostly that way can be far off.", "It would be 32% higher without four-phonon scattering, the same with one isotope of each element, and the same by relaxation times, which treat every collision as resisting the flow. Tunnelling between modes gives 78% of it, or 0.64 W/(m K), which is left out of the shares of the heat above. Our own correction for the longest sound waves, which phono3py's mesh samples poorly, gives 4% of the conductivity. In grains of 100 nm, whose walls scatter every phonon, it is 0.82 W/(m K), or 99% as much. That includes 0.64 W/(m K) of tunnelling, which was calculated again with the walls' scattering added to the modes' widths. Of the heat in those grains, tunnelling aside, half is carried below 37 cm⁻¹ and nine tenths below 269, and the lowest three branches carry 64%. With tunnelling, the conductivity within such a grain is 0.82 W/(m K) along a, 0.79 along b and 0.88 along c. Tunnelling isn't calculated again for the mean values without four-phonon scattering and with one isotope of each element, but is held at 0.64 W/(m K).", "By the fitted force constants, the lowest optical mode at Γ is 48 cm⁻¹, moving the atoms mostly along c, with 54% of its kinetic energy on I and 46% on O (18% on O2 and 13% on O4); and the lowest mode of the waves that double the cell, at q = (1/2, 0, 0), is 26 cm⁻¹, with 72% of its kinetic energy on O (38% on O2 and 26% on O4) and 28% on I. Under 40 cm⁻¹ the fit can be off by tens of cm⁻¹, and can hide a weak instability. A mode can be low because its atoms are heavy, so these shares needn't show which atom is held most loosely.", "At 600 K its phonons are strongly damped. Heat then also shifts their frequencies, which is left out, and can change the value by a third or more. The widths and the four-phonon share may be too high, and the conductivity too low, since the crystal has stiff bonds, with phonons up to 905 cm⁻¹, and where such bonds swing, as in a molecular ion, this method can overstate four-phonon scattering.", "In its harmonic spectrum, by frozen waves, a mode at Γ or on the zone's boundary is too soft, beside the calculation's noise, to be sure of its frequency or that it's real."]}, "run_times": {"this_property": ["Drawing of randomly displaced supercells: 3 s on 4 vCPUs (AMD EPYC).", "r²SCAN single point, 68 runs: from 6 s (72 atoms, 4 k-points) to 21 s (120 atoms, 6 k-points) on 16 vCPUs, summing to 13 min.", "r²SCAN single point, 6 runs: from 14 s (72 atoms, 3 k-points) to 20 s (120 atoms, 1 k-point) on 4 vCPUs (AMD EPYC), summing to 1.8 min.", "r²SCAN DFPT permittivity and Born charges with their ground state (24 atoms, 48 k-points, further k-points of its own for the field's response): 30 s on 16 vCPUs (AMD EPYC).", "phono3py and FourPhonon, phonon Boltzmann transport with three-phonon scattering and randomly sampled four-phonon processes, after a fit of force constants to given forces (24 atoms, 225 three-phonon q-points): 6.0 min on 16 vCPUs (AMD EPYC).", "Together these used 5.3 vCPU-hours."]}}